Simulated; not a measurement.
{"formula": "PdAu3Zn8", "space_group": "P1", "property": "plasma frequency and Fermi velocity", "method": {"name": "r²SCAN", "program": "The DFT code and BoltzTraP2 26.3.1", "known_error": "In our tests on 28 metals, its plasma frequencies missed the measured ones by 13% in the median and were mostly too high, most of all in the magnets Fe and FeSn, at 1.7 and 2.6 times the measured."}, "notes": ["BoltzTraP2 interpolated the bands from 4490 irreducible k-points. The sums over the Fermi surface are at 300 K, without spin–orbit coupling. The plasma frequency is Drude's, unscreened. All electrons are taken to have one mean free path λ, which isn't calculated. Correlations that make electrons heavier are left out."], "values": {"plasma_frequency_eV": 5.38, "rms_fermi_velocity_1e5_m_per_s": 8.43, "resistivity_times_mean_free_path_1e-16_ohm_m2": 15.5, "lowest_plasma_frequency_eV": 5.06, "highest_plasma_frequency_eV": 5.75, "resistivity_times_mean_free_path_along_best_axis_1e-16_ohm_m2": 14.3, "resistivity_times_mean_free_path_along_worst_axis_1e-16_ohm_m2": 16.7}, "structure": {"cell": {"a": 5.455, "b": 6.378, "c": 6.834, "alpha": 110.38, "beta": 106.8, "gamma": 106.82}, "sites": [["Pd", "1a", 0, 0, 0], ["Au", "1a", 0.472, 0.9602, 0.9621], ["Au", "1a", 0.5137, 0.4824, 0.2185], ["Au", "1a", 0.7905, 0.25, 0.7446], ["Zn", "1a", 0.193, 0.7026, 0.1074], ["Zn", "1a", 0.2243, 0.1576, 0.7455], ["Zn", "1a", 0.3603, 0.2083, 0.4221], ["Zn", "1a", 0.4695, 0.7642, 0.566], ["Zn", "1a", 0.6265, 0.5928, 0.9066], ["Zn", "1a", 0.8146, 0.9839, 0.3455], ["Zn", "1a", 0.9396, 0.6251, 0.6272], ["Zn", "1a", 0.9633, 0.394, 0.2386]], "relaxed_in": "r²SCAN", "starting_structure": "a calculated one from the Alexandria database"}, "ground_state": {"method": "r²SCAN", "program": "dft", "energy_above_hull_meV_per_atom": 82, "magnetic_order": "none"}, "notes_on_the_results": {"notes": ["The plasma frequency is 5.75 eV at 15° from [011], 5.32 at 10° from [01−1] and 5.06 at 5° from the normal to the bc plane, with a root mean square of 5.38. On their own k-mesh, these sums have 0.25 states per eV and atom at the Fermi level.", "The resistivity times λ is 14.3 × 10⁻¹⁶ Ω m² at 20° from [011], 15.6 at 18° from c and 16.7 at 6° from the normal to the bc plane, with a harmonic mean of 15.5."]}, "run_times": {"this_property": ["r²SCAN single point with band energies, 11 runs (12 atoms, 252 k-points): from 31 s (bands at 194 k-points) to 6.5 min (bands at 1,123 k-points) on 16 vCPUs (Intel Xeon), summing to 21 min.", "BoltzTraP2, band interpolation and Boltzmann transport, 3 runs (12 atoms, 6 bands): from 9 s (194 irreducible k-points) to 21 s (1,531 irreducible k-points) on 4 vCPUs (AMD EPYC), summing to 43 s.", "BoltzTraP2, band interpolation and Boltzmann transport (12 atoms, 6 bands, 4,490 irreducible k-points): 45 s on 32 vCPUs (AMD EPYC).", "Together these used 6.1 vCPU-hours."]}}